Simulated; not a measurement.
{"formula": "NdCoAsO", "space_group": "P4/nmm", "property": "band gap", "method": {"name": "HSE06, without phonons or spin–orbit coupling", "program": "our DFT code", "known_error": "In our tests HSE06 left no gap in two magnets that are measured to have one of about 1 eV or more."}, "notes": ["The calculation keeps the crystal's symmetry, so it could miss a gap that needs orbitals or charges to order, or atoms to pair.", "The remaining notes are on the crystal's structure and ground state.", "Nd is calculated as trivalent, with its 4f electrons held in the core, so their moment and levels are left out. Its PAW file is pslibrary's, regenerated with an added f projector that was set by agreement with VASP.", "r²SCAN can give a metal moments that are too large, or that the real one lacks, and can choose the wrong order."], "caution": "The crystal's structure or ground state is in some doubt; see the notes after the results.", "structure": {"origin_choice": 2, "cell": {"a": 4.004, "c": 8.262}, "sites": [["Nd", "2c", 0.25, 0.25, 0.3554], ["Co", "2a", 0.75, 0.25, 0], ["As", "2c", 0.25, 0.25, 0.8601], ["O", "2b", 0.75, 0.25, 0.5]], "relaxed_in": "r²SCAN", "starting_structure": "a calculated one from the Materials Project"}, "values": {"band_gap_eV": 0.0, "sizes_of_the_largest_moments_within_atomic_spheres_μB": {"Co": 0.83}}, "measured": ["Measured: band gap 0 eV (metallic, no gap).", "Measured: ordered moment 0.32 μB (tetragonal ZrCuSiAs type, for Co, 0.3 K, powder neutron diffraction).", "Measured: ordered moment 0.26 μB (tetragonal ZrCuSiAs-type (1111), for Co, 1.7 K, neutron powder diffraction)."], "ground_state": {"method": "r²SCAN", "program": "our DFT code", "energy_above_hull_meV_per_atom": 0, "band_gap_eV": 0.0, "magnetic_order_without_4f_moments": "ferromagnetic", "kind_of_order_is_decided_in_this_method": false}, "notes_on_the_results": {"notes": ["Neither spin has a gap at the Fermi level in HSE06.", "The remaining notes are on the crystal's structure and ground state.", "The magnetic order is undecided, since the lowest states are too close to rank with confidence."]}, "run_times": {"this_property": ["Our DFT code, HSE06 single point with band energies, 2 runs (8 atoms, 128 k-points, bands at 4 k-points, spin-polarised): 3.1 min each on 16 vCPUs (AMD EPYC).", "Our DFT code, PBEsol+U single point, 2 runs (8 atoms, 16 k-points, spin-polarised): 6 s each on 4 vCPUs (AMD EPYC).", "Our DFT code, PBEsol+U search for the lowest filling of the orbitals (8 atoms, 16 k-points, spin-polarised, light settings): 21 s on 4 vCPUs (AMD EPYC).", "Together these used 1.7 vCPU-hours."]}}